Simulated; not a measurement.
{"formula": "Sc4Rh5Ga", "space_group": "P4/mmm", "property": "orbital make-up of the electronic states", "method": {"name": "r²SCAN, with Löwdin's projections of the states", "program": "our DFT code", "known_error": "In our tests on 61 crystals, our DFT code and VASP agreed within 0.05 eV on a centre and 1 point on a share nine times in ten, but another choice of orbitals often changes a share by 10 to 60% of itself, and typically moves a centre by 0.1 eV, or by 0.3 for an early metal's d and 0.7 for a metal's p."}, "notes": ["Our DFT code projects the states on free atoms' orbitals, made orthogonal by Löwdin's method, and our own script averages over energy, so counts and shares are approximate.", "A shell's centre is the mean energy of the middle 80% of its filled states, over all its element's atoms, and its marks are the means around their 10% and 90% points. Its count includes its share of the bonds, so a formally empty shell has one too.", "Energies are from the Fermi level, and states are counted down to −12 eV, or −17 for Sc 3d, Ga 4s and Ga 4p. A shell may have gaps between its marks, so its centre is a mean and needn't be a level. Weight in a distant band can pull a mark far out, and the centre too.", "Densities of states are of both spins, and are converged to about 5%, except beside narrow peaks and in dips. Those at the Fermi level are averaged over about 0.1 eV, so beside a steep edge they take in its tail.", "The rest of the states lies in shells that aren't named, such as most elements' outer s, or in no orbital, as between the atoms. Most metals' empty p shells aren't projected on, so their neighbours' counts and shares take in part of that weight.", "The d shell of Sc is wide enough to take in part of the neighbours' states, so its weight in the filled states and at the Fermi level can be too high."], "values": {"filled_shells": {"Sc 3d": {"electrons_per_atom": 1.8, "centre_eV": -2.74, "lower_mark_eV": -4.3, "upper_mark_eV": -0.7}, "Rh 4d": {"electrons_per_atom": 8.4, "centre_eV": -2.92, "lower_mark_eV": -4.2, "upper_mark_eV": -1.6}, "Ga 4s": {"electrons_per_atom": 1.1, "centre_eV": -7.62, "lower_mark_eV": -9.4, "upper_mark_eV": -3.5}, "Ga 4p": {"electrons_per_atom": 2.2, "centre_eV": -3.97, "lower_mark_eV": -7.0, "upper_mark_eV": -1.1}}, "states_at_the_fermi_level_per_eV_per_atom": 0.24, "mean_states_per_eV_per_atom_in_ranges_from_the_fermi_level": {"−1.5 to 0 eV": 0.37, "−0.3 to 0 eV": 0.27, "0 to 0.3 eV": 0.29, "0 to 1.5 eV": 0.65}, "shares_at_the_fermi_level_percent": {"Rh 4d": 47, "Sc 3d": 27, "Ga 4p": 9, "Ga 4s": 1, "the rest": 16}, "states_at_the_fermi_level_per_eV_per_atom_of_its_element": {"Sc 3d": 0.17, "Rh 4d": 0.23, "Ga 4s": 0.013, "Ga 4p": 0.22}}, "structure": {"cell": {"a": 3.184, "c": 15.685}, "sites": [["Sc", "2g", 0, 0, 0.103], ["Sc", "2g", 0, 0, 0.3086], ["Rh", "1c", 0.5, 0.5, 0], ["Rh", "2h", 0.5, 0.5, 0.205], ["Rh", "2h", 0.5, 0.5, 0.4101], ["Ga", "1b", 0, 0, 0.5]], "relaxed_in": "r²SCAN", "starting_structure": "a calculated one from the Alexandria database"}, "ground_state": {"method": "r²SCAN", "program": "our DFT code", "energy_above_hull_meV_per_atom": 45, "magnetic_order": "none"}, "notes_on_the_results": {"notes": ["Within 1.5 eV of the Fermi level the density of states, per eV and atom and averaged over about 0.1 eV, is highest (1.04) at the upper end of that range. Within 1.5 eV of the Fermi level it is lowest (0.20) at +0.05 eV."]}, "run_times": {"this_property": ["Our DFT code, r²SCAN single point with density of states (10 atoms, 363 k-points, 2,205-point k-mesh for the density of states): 20 s on 16 vCPUs (Intel Xeon)."]}}